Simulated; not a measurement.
{"material": "Nb₃Pb on 6H-SiC(000-1)", "family": "contacts to silicon carbide", "design": {"semiconductor": "6H-SiC", "face": "(000-1)", "contact": "Nb3Pb"}, "name": "Nb₃Pb on 6H-SiC(000-1)", "semiconductor": "6H-SiC", "semiconductor_face": "(000-1)", "contact": "Nb3Pb", "contact_structure": "relaxed from COD 1523834", "contact_space_group": "Pm-3n", "spin": "none, so any magnetic order is left out", "terminating_element": null, "segregated_element": null, "method": "Periodic cells of alternating semiconductor and contact, each with two interfaces and its own orientation of the contact, which takes the strain. The learned potential PET-MAD chose each cell's endings and arrangement. Our DFT code then relaxed all but the semiconductor's middle in r²SCAN (PAW, 480 eV). A barrier joins r²SCAN's Fermi level to the bulk's HSE06 band edges through the electrostatic potential in that middle, with spin–orbit coupling in the valence edge. It is the named face's, and the interface energy is the mean of that face's and the opposite one's. The interface energy is against the bulk semiconductor and the strained contact, whose strain energy is the learned potential's, at the chemical potentials given, which are in the middle of any range that is left free, and against the pure element for any added atoms. That with no reservoir has each cell at the potentials that favour it least, of those that the two crystals allow. A relaxation has settled once its forces are under 0.12 eV/Å and the next step promises under 0.03 eV, or once they are under 0.35 eV/Å and two steps have gained under 0.03 eV.", "check_against_measurements": {"summary": "This method failed its comparison with measurements on such contacts. Against 8 published barriers of cleanly laid or reacted contacts on bare 6H-SiC, it was 0.39 eV off (root mean square), and 0.18 eV too high on average. Seven more, on oxygen-covered 3C-SiC, were 0.71 eV too low. Over all 15, the difference between two contacts was 0.51 eV off, which is worse than the 0.41 eV of predicting none, and had the right sign in only 12 of 23 pairs that differ by 0.2 eV or more. Most compounds, and interface energies, are unchecked. The calculated gaps are 0.11 to 0.14 eV under the measured ones in Hara's thesis (Kyoto University). So these values are this method's, and aren't known to be a real contact's.", "properties": {}}, "notes": ["with one cell, the barrier is that of the arrangement found, and another search could give a different one", "on this polar face the barrier is rough, as the potential's slope in the semiconductor's middle is followed in a straight line to the face", "every interface is clean and at 0 K; the search lets the outer 3 to 4 Å of each crystal mix, which for a reactive metal can take up most or all of the contact, as that may be only 11 Å thick", "the search is short and can miss the lowest arrangement, and the barriers have no image lowering or band bending", "the k-mesh is shifted to leave out the zone's centre, so states at a band's very edge aren't sampled; a negative barrier means that the Fermi level lies in the band, and its size is rough", "VASP supplied the band edges' small steps from the k-mesh to the true extrema, and the spin–orbit shift", "the search could add or remove outer atoms, so the element that meets the contact needn't be the one that usually ends this face"], "electron_barrier_eV": 1.5, "hole_barrier_eV": 1.41, "hse06_band_gap_eV": 2.91, "interface_energy_J_per_m2": 1.28, "interface_energy_with_no_reservoir_J_per_m2": 1.66, "values_are": "means over the cells", "cells_without_a_result": 0, "barrier_standard_error_eV": 0.27, "barrier_standard_error_is": "from the 0.27 eV by which such a contact's cells usually scatter", "chemical_potentials_against_the_elements_eV": {"Si": -0.36, "C": -0.36, "Nb": 0.03, "Pb": 0.03}, "cells": [{"contact_face": "(210)", "contact_strains_percent": [2.8, -0.4], "area_angstrom2": 65.6, "formula": "C72Nb37Pb11Si80", "electron_barrier_eV": 1.5, "hole_barrier_eV": 1.41, "interface_energy_J_per_m2": 1.28, "rough_electron_barrier_at_the_opposite_face_eV": 0.53, "k_mesh": [6, 2, 1], "largest_force_eV_per_angstrom": 0.053, "relaxation_settled": true, "thickest_mixed_layer_angstrom": 1.3, "contact_atoms": 48, "contact_atoms_over_3.6_angstrom_from_the_semiconductors": 30, "structure_from_the_learned_potential": {"lattice_angstrom": [[4.615, 2.664, 0.0], [-6.153, 10.658, 0.0], [0.201, 4.229, 38.937]], "species": ["Nb", "Nb", "Nb", "Nb", "Pb", "Nb", "Pb", "Pb", "Nb", "Nb", "Nb", "Nb", "Nb", "Nb", "Si", "Si", "Si", "Si", "Si", "Si", "Si", "Si", "C", "C", "C", "C", "C", "C", "C", "C", "Si", "Si", "Si", "Si", "Si", "Si", "Si", "Si", "C", "C", "C", "C", "C", "C", "C", "C", "Si", "Si", "Si", "Si", "Si", "Si", "Si", "Si", "C", "C", "C", "C", "C", "C", "C", "C", "Si", "Si", "Si", "Si", "Si", "Si", "Si", "Si", "C", "C", "C", "C", "C", "C", "C", "C", "Si", "Si", "Si", "Si", "Si", "Si", "Si", "Si", "C", "C", "C", "C", "C", "C", "C", "C", "Si", "Si", "Si", "Si", "Si", "Si", "Si", "Si", "C", "C", "C", "C", "C", "C", "C", "C", "Si", "Si", "Si", "Si", "Si", "Si", "Si", "Si", "C", "C", "C", "C", "C", "C", "C", "C", "Si", "Si", "Si", "Si", "Si", "Si", "Si", "Si", "C", "C", "C", "C", "C", "C", "C", "C", "Si", "Si", "Si", "Si", "Si", "Si", "Si", "Si", "C", "C", "C", "C", "C", "C", "C", "C", "Si", "Si", "Si", "Si", "Si", "Si", "Si", "Nb", "Si", "Nb", "Nb", "Nb", "Nb", "Nb", "Pb", "Nb", "Pb", "Nb", "Pb", "Nb", "Nb", "Nb", "Nb", "Nb", "Pb", "Nb", "Nb", "Pb", "Nb", "Nb", "Nb", "Nb", "Pb", "Nb", "Nb", "Pb", "Nb", "Nb", "Nb", "Nb", "Pb", "Nb"], "cartesian_positions_angstrom": [[-2.711, 7.523, -15.005], [0.376, 5.204, -15.005], [0.6, 2.191, -14.91], [-2.037, 3.962, -14.941], [-4.319, 10.031, -14.849], [-1.244, 10.133, -14.498], [2.856, 3.736, -13.447], [-1.491, 6.116, -12.92], [0.05, 8.795, -12.428], [-1.561, 11.678, -12.404], [-3.106, 8.8, -12.409], [-0.039, 3.555, -12.348], [1.634, 1.007, -12.355], [1.502, 6.196, -12.255], [-1.536, 9.78, -10.413], [-0.015, 1.772, -10.395], [3.092, 1.821, -10.375], [-4.607, 9.795, -10.373], [1.543, 4.42, -10.352], [-3.072, 7.082, -10.364], [-1.543, 4.445, -10.32], [-0.024, 7.099, -10.323], [-3.072, 8.881, -9.796], [1.548, 0.909, -9.783], [-1.53, 11.557, -9.781], [-0.012, 8.889, -9.773], [-0.003, 3.544, -9.749], [1.526, 6.212, -9.735], [3.083, 3.566, -9.747], [-1.55, 6.214, -9.713], [-3.074, 8.881, -7.883], [1.542, 0.898, -7.882], [-1.535, 11.55, -7.881], [3.081, 3.559, -7.86], [-0.001, 3.55, -7.857], [-0.004, 8.884, -7.866], [1.534, 6.214, -7.849], [-1.543, 6.216, -7.836], [-3.074, 10.659, -7.274], [-4.613, 7.997, -7.268], [-6.145, 10.659, -7.264], [1.542, 2.665, -7.255], [-1.542, 8.0, -7.253], [1.528, 7.994, -7.245], [3.076, 5.332, -7.243], [-0.002, 5.325, -7.24], [-4.613, 7.997, -5.355], [-3.075, 10.659, -5.358], [-3.08, 5.33, -5.343], [-1.539, 7.998, -5.346], [-1.537, 2.664, -5.343], [0.001, 5.327, -5.34], [0.005, 0.001, -5.354], [1.542, 2.664, -5.349], [-1.538, 11.546, -4.73], [1.542, 0.888, -4.727], [-0.001, 8.886, -4.724], [-3.078, 8.885, -4.727], [1.539, 6.217, -4.72], [-1.539, 6.219, -4.724], [3.08, 3.551, -4.725], [0.002, 3.55, -4.721], [-1.538, 11.546, -2.831], [1.538, 0.888, -2.831], [0.0, 8.882, -2.831], [-3.077, 8.882, -2.831], [1.538, 6.217, -2.831], [-1.538, 6.217, -2.831], [3.077, 3.553, -2.831], [0.0, 3.553, -2.831], [-3.077, 12.434, -2.204], [0.0, 1.776, -2.204], [-1.538, 9.77, -2.204], [-4.615, 9.77, -2.204], [0.0, 7.105, -2.204], [-3.077, 7.105, -2.204], [1.538, 4.441, -2.204], [-1.538, 4.441, -2.204], [-3.077, 12.434, -0.317], [0.0, 1.776, -0.317], [-1.538, 9.77, -0.317], [-4.615, 9.77, -0.317], [0.0, 7.105, -0.317], [-3.077, 7.105, -0.317], [1.538, 4.441, -0.317], [-1.538, 4.441, -0.317], [-4.615, 7.993, 0.307], [-3.077, 10.658, 0.307], [-3.077, 5.329, 0.307], [-1.538, 7.993, 0.307], [-1.538, 2.664, 0.307], [0.0, 5.329, 0.307], [0.0, 0.0, 0.307], [1.538, 2.664, 0.307], [-4.615, 7.993, 2.2], [-3.077, 10.658, 2.2], [-3.077, 5.329, 2.2], [-1.538, 7.993, 2.2], [-1.538, 2.664, 2.2], [0.0, 5.329, 2.2], [0.0, 0.0, 2.2], [1.538, 2.664, 2.2], [-3.077, 12.434, 2.831], [0.0, 1.776, 2.831], [-1.538, 9.77, 2.831], [-4.615, 9.77, 2.831], [0.0, 7.105, 2.831], [-3.077, 7.105, 2.831], [1.538, 4.441, 2.831], [-1.538, 4.441, 2.831], [-3.08, 12.435, 4.718], [-0.005, 1.776, 4.721], [-1.531, 9.77, 4.715], [-4.613, 9.77, 4.711], [0.001, 7.1, 4.723], [-3.069, 7.101, 4.715], [1.532, 4.438, 4.728], [-1.543, 4.435, 4.726], [-1.537, 11.552, 5.335], [1.531, 0.888, 5.342], [0.011, 8.878, 5.339], [-3.072, 8.881, 5.326], [1.534, 6.21, 5.367], [-1.534, 6.206, 5.354], [3.073, 3.552, 5.353], [-0.008, 3.55, 5.363], [-3.07, 8.881, 7.204], [-1.537, 11.556, 7.22], [1.526, 0.887, 7.228], [0.02, 8.879, 7.228], [3.068, 3.55, 7.243], [-1.53, 6.2, 7.248], [-0.012, 3.547, 7.26], [1.531, 6.207, 7.266], [-1.524, 7.989, 7.807], [-3.077, 10.664, 7.808], [-4.613, 8.0, 7.823], [1.532, 2.659, 7.863], [4.601, 2.672, 7.887], [-3.062, 5.314, 7.897], [3.061, 5.317, 7.898], [0.0, 5.312, 7.923], [-1.486, 8.03, 9.676], [-3.069, 10.661, 9.68], [-4.594, 7.998, 9.72], [1.52, 2.638, 9.745], [3.042, 5.301, 9.797], [4.597, 2.666, 9.802], [-3.065, 5.349, 9.82], [-0.012, 5.298, 9.847], [-3.046, 8.902, 10.25], [0.023, 8.91, 10.342], [-1.543, 11.541, 10.332], [-4.586, 11.521, 10.352], [-1.508, 6.27, 10.404], [-0.032, 3.477, 10.424], [3.017, 3.537, 10.461], [1.528, 6.203, 10.486], [-2.809, 8.912, 12.112], [-1.545, 6.918, 12.204], [-1.551, 11.295, 12.206], [1.562, 0.97, 12.245], [0.054, 2.9, 12.253], [2.746, 3.557, 12.391], [1.422, 6.096, 12.391], [0.179, 9.163, 12.538], [-2.031, 5.291, 13.794], [-4.492, 9.591, 13.944], [-2.844, 12.499, 14.245], [0.589, 4.172, 14.375], [2.946, 5.388, 14.364], [0.096, 7.045, 14.376], [-1.507, 9.796, 14.804], [-3.161, 7.383, 15.141], [0.623, 1.21, 15.539], [-1.853, 5.392, 16.358], [1.135, 5.634, 16.874], [2.634, 3.016, 16.794], [-0.888, 11.71, 16.931], [-3.28, 10.367, 16.947], [-0.429, 8.213, 16.977], [-0.554, 3.245, 17.44], [-3.126, 7.54, 18.095], [0.572, 1.157, 18.619], [1.996, 4.052, 19.23], [-2.669, 12.1, 19.267], [1.617, 7.385, 19.255], [-0.711, 6.058, 19.242], [-1.151, 9.448, 19.276], [-4.349, 9.679, 19.847], [-0.638, 3.278, 20.446], [-3.102, 7.565, 21.061], [-1.718, 10.477, 21.631], [-0.164, 7.806, 21.572], [4.008, 3.157, 21.651], [1.726, 1.803, 21.643], [1.342, 5.175, 21.65], [-1.837, 5.414, 22.302], [-4.304, 9.612, 22.901], [-0.808, 3.221, 23.444]]}, "structure_relaxed_in_r2scan": {"lattice_angstrom": [[4.615, 2.664, 0.0], [-6.153, 10.658, 0.0], [0.205, 4.356, 38.873]], "species": ["Nb", "Nb", "Nb", "Nb", "Pb", "Nb", "Pb", "Pb", "Nb", "Nb", "Nb", "Nb", "Nb", "Nb", "Si", "Si", "Si", "Si", "Si", "Si", "Si", "Si", "C", "C", "C", "C", "C", "C", "C", "C", "Si", "Si", "Si", "Si", "Si", "Si", "Si", "Si", "C", "C", "C", "C", "C", "C", "C", "C", "Si", "Si", "Si", "Si", "Si", "Si", "Si", "Si", "C", "C", "C", "C", "C", "C", "C", "C", "Si", "Si", "Si", "Si", "Si", "Si", "Si", "Si", "C", "C", "C", "C", "C", "C", "C", "C", "Si", "Si", "Si", "Si", "Si", "Si", "Si", "Si", "C", "C", "C", "C", "C", "C", "C", "C", "Si", "Si", "Si", "Si", "Si", "Si", "Si", "Si", "C", "C", "C", "C", "C", "C", "C", "C", "Si", "Si", "Si", "Si", "Si", "Si", "Si", "Si", "C", "C", "C", "C", "C", "C", "C", "C", "Si", "Si", "Si", "Si", "Si", "Si", "Si", "Si", "C", "C", "C", "C", "C", "C", "C", "C", "Si", "Si", "Si", "Si", "Si", "Si", "Si", "Si", "C", "C", "C", "C", "C", "C", "C", "C", "Si", "Si", "Si", "Si", "Si", "Si", "Si", "Nb", "Si", "Nb", "Nb", "Nb", "Nb", "Nb", "Pb", "Nb", "Pb", "Nb", "Pb", "Nb", "Nb", "Nb", "Nb", "Nb", "Pb", "Nb", "Nb", "Pb", "Nb", "Nb", "Nb", "Nb", "Pb", "Nb", "Nb", "Pb", "Nb", "Nb", "Nb", "Nb", "Pb", "Nb"], "cartesian_positions_angstrom": [[-2.803, 7.486, -14.999], [0.381, 5.128, -14.965], [0.587, 2.154, -14.869], [-2.085, 4.004, -14.89], [-4.366, 9.995, -14.847], [-1.286, 10.09, -14.514], [2.803, 3.756, -13.518], [-1.49, 6.137, -12.921], [0.07, 8.767, -12.47], [-1.558, 11.693, -12.404], [-3.072, 8.813, -12.401], [-0.058, 3.549, -12.368], [1.614, 0.996, -12.386], [1.51, 6.215, -12.248], [-1.524, 9.79, -10.436], [-0.03, 1.765, -10.424], [3.097, 1.824, -10.386], [-4.603, 9.799, -10.406], [1.557, 4.402, -10.381], [-3.067, 7.072, -10.375], [-1.532, 4.462, -10.339], [-0.041, 7.1, -10.335], [-3.066, 8.881, -9.799], [1.55, 0.913, -9.783], [-1.522, 11.56, -9.769], [-0.008, 8.886, -9.759], [0.001, 3.543, -9.754], [1.529, 6.212, -9.759], [3.084, 3.56, -9.728], [-1.55, 6.216, -9.689], [-3.068, 8.884, -7.891], [1.541, 0.9, -7.888], [-1.53, 11.552, -7.884], [3.082, 3.558, -7.859], [0.002, 3.55, -7.864], [-0.002, 8.884, -7.861], [1.538, 6.216, -7.862], [-1.542, 6.218, -7.83], [-3.073, 10.662, -7.274], [-4.608, 7.999, -7.264], [-6.144, 10.661, -7.256], [1.541, 2.666, -7.248], [-1.54, 8.003, -7.242], [1.53, 7.991, -7.238], [3.078, 5.334, -7.243], [0.003, 5.326, -7.241], [-4.612, 7.997, -5.356], [-3.075, 10.66, -5.362], [-3.081, 5.328, -5.343], [-1.54, 8.0, -5.346], [-1.537, 2.667, -5.346], [0.003, 5.327, -5.344], [0.005, 0.001, -5.355], [1.54, 2.664, -5.35], [-1.537, 11.546, -4.73], [1.542, 0.888, -4.726], [-0.001, 8.886, -4.722], [-3.078, 8.886, -4.726], [1.539, 6.217, -4.718], [-1.538, 6.219, -4.725], [3.079, 3.552, -4.726], [0.002, 3.552, -4.72], [-1.538, 11.546, -2.831], [1.538, 0.888, -2.831], [0.0, 8.882, -2.831], [-3.077, 8.882, -2.831], [1.538, 6.217, -2.831], [-1.538, 6.217, -2.831], [3.077, 3.553, -2.831], [0.0, 3.553, -2.831], [-3.077, 12.434, -2.204], [0.0, 1.776, -2.204], [-1.538, 9.77, -2.204], [-4.615, 9.77, -2.204], [0.0, 7.105, -2.204], [-3.077, 7.105, -2.204], [1.538, 4.441, -2.204], [-1.538, 4.441, -2.204], [-3.077, 12.434, -0.317], [0.0, 1.776, -0.317], [-1.538, 9.77, -0.317], [-4.615, 9.77, -0.317], [0.0, 7.105, -0.317], [-3.077, 7.105, -0.317], [1.538, 4.441, -0.317], [-1.538, 4.441, -0.317], [-4.615, 7.993, 0.307], [-3.077, 10.658, 0.307], [-3.077, 5.329, 0.307], [-1.538, 7.993, 0.307], [-1.538, 2.664, 0.307], [0.0, 5.329, 0.307], [0.0, 0.0, 0.307], [1.538, 2.664, 0.307], [-4.615, 7.993, 2.2], [-3.077, 10.658, 2.2], [-3.077, 5.329, 2.2], [-1.538, 7.993, 2.2], [-1.538, 2.664, 2.2], [0.0, 5.329, 2.2], [0.0, 0.0, 2.2], [1.538, 2.664, 2.2], [-3.077, 12.434, 2.831], [0.0, 1.776, 2.831], [-1.538, 9.77, 2.831], [-4.615, 9.77, 2.831], [0.0, 7.105, 2.831], [-3.077, 7.105, 2.831], [1.538, 4.441, 2.831], [-1.538, 4.441, 2.831], [-3.075, 12.433, 4.72], [-0.0, 1.774, 4.724], [-1.528, 9.766, 4.718], [-4.609, 9.768, 4.714], [0.005, 7.097, 4.726], [-3.067, 7.098, 4.719], [1.537, 4.436, 4.73], [-1.537, 4.433, 4.73], [-1.532, 11.548, 5.33], [1.538, 0.888, 5.34], [0.014, 8.874, 5.34], [-3.069, 8.877, 5.326], [1.539, 6.208, 5.364], [-1.53, 6.204, 5.354], [3.078, 3.55, 5.353], [-0.0, 3.547, 5.364], [-3.068, 8.873, 7.208], [-1.529, 11.544, 7.215], [1.54, 0.884, 7.227], [0.023, 8.871, 7.23], [3.08, 3.546, 7.247], [-1.523, 6.196, 7.253], [0.003, 3.544, 7.266], [1.543, 6.205, 7.267], [-1.522, 7.985, 7.812], [-3.07, 10.656, 7.808], [-4.609, 7.99, 7.823], [1.547, 2.655, 7.873], [4.62, 2.66, 7.865], [-3.056, 5.311, 7.893], [3.076, 5.316, 7.892], [0.012, 5.311, 7.92], [-1.491, 8.018, 9.686], [-3.066, 10.645, 9.683], [-4.593, 7.977, 9.721], [1.548, 2.631, 9.77], [3.071, 5.299, 9.794], [4.624, 2.645, 9.77], [-3.064, 5.342, 9.821], [0.003, 5.304, 9.847], [-3.053, 8.885, 10.259], [0.024, 8.892, 10.351], [-1.542, 11.521, 10.335], [-4.579, 11.507, 10.364], [-1.508, 6.258, 10.398], [-0.005, 3.487, 10.438], [3.072, 3.529, 10.431], [1.55, 6.196, 10.486], [-2.853, 8.865, 12.129], [-1.569, 6.869, 12.202], [-1.571, 11.259, 12.201], [1.55, 0.96, 12.266], [0.045, 2.926, 12.268], [3.25, 3.581, 12.338], [1.431, 6.098, 12.387], [0.132, 9.125, 12.569], [-2.056, 5.258, 13.832], [-4.548, 9.525, 13.984], [-2.881, 12.473, 14.194], [0.556, 4.097, 14.428], [2.889, 5.343, 14.36], [0.044, 7.022, 14.352], [-1.546, 9.78, 14.822], [-3.188, 7.364, 15.128], [0.577, 1.193, 15.549], [-1.869, 5.43, 16.382], [1.128, 5.653, 16.876], [2.589, 3.025, 16.779], [-0.917, 11.735, 16.919], [-3.297, 10.428, 16.935], [-0.4, 8.22, 16.966], [-0.575, 3.275, 17.419], [-3.143, 7.588, 18.085], [0.542, 1.214, 18.627], [1.977, 4.069, 19.224], [-2.69, 12.146, 19.271], [1.561, 7.425, 19.238], [-0.733, 6.11, 19.205], [-1.185, 9.519, 19.251], [-4.36, 9.71, 19.792], [-0.681, 3.341, 20.416], [-3.168, 7.634, 21.052], [-1.759, 10.526, 21.637], [-0.213, 7.875, 21.543], [3.943, 3.238, 21.638], [1.687, 1.874, 21.619], [1.27, 5.266, 21.599], [-1.867, 5.484, 22.243], [-4.37, 9.682, 22.827], [-0.867, 3.31, 23.411]]}}], "notes_on_the_results": {"notes": ["the search could add or remove atoms at the chemical potentials given, as if from a reservoir, and the interface energy includes what that gained; had the two crystals been their only source, with pure elements left over, the same cells would give 1.66 J/m², or less if those elements reacted in turn"]}, "run_times": ["structure search with the learned potential PET-MAD (200 atoms): 855 s on 16 vCPUs (AMD EPYC).", "r²SCAN relaxation in our DFT code (200 atoms): 300 s on 16 vCPUs (AMD EPYC).", "r²SCAN single point in our DFT code (200 atoms): 579 s on 16 vCPUs (AMD EPYC)."]}